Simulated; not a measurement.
{"formula": "Na3Fe(CO3)(PO4)", "space_group": "P2_1/m", "property": "electric field gradients and quadrupole couplings", "method": {"name": "r²SCAN+U (U = 2.5 eV on Fe)", "program": "dft", "known_error": "In our tests on 74 crystals, none a known magnet or with a U, 83 quadrupole couplings lay typically 10% from the measured ones, but small ones can be far off, and in four salts with nearly degenerate d orbitals Fe's Mössbauer splittings were mostly 1.6 to 3 times too large."}, "notes": ["The gradients are for atoms at rest. Vzz is the tensor's principal value of largest size. A coupling is the size of eQVzz/h, for the isotope's tabulated quadrupole moment Q (Stone, IAEA, INDC(NDS)-0833, 2021). A site's number counts its element's sites in the structure's order.", "The gradients are those of the magnetic state, whose order, uneven filling of the orbitals or slight distortion can give a site a gradient or an asymmetry that the structure's symmetry forbids. Where it makes a site's atoms differ, the largest is given. An NQR line leaves out the hyperfine field of that order, which would split it.", "The remaining notes are on the crystal's structure and ground state.", "In our tests on oxides, the gap in r²SCAN with a U missed measured ones by 0.5 eV on average, and was about as often too wide as too narrow.", "r²SCAN+U can choose the wrong magnetic order, or give one to a crystal that really has none."], "caution": "Some of these results are doubtful; see the notes after them.", "values": {"sites": {"Na1": {"Vzz_1e21_V_per_m2": 1.83, "asymmetry": 0.65, "Vzz_axis": "along b", "isotope": "23Na", "quadrupole_coupling_size_MHz": 4.59, "highest_NQR_line_MHz": 2.45}, "Na2": {"Vzz_1e21_V_per_m2": -0.92, "asymmetry": 0.71, "Vzz_axis": "towards a neighbouring O", "isotope": "23Na", "quadrupole_coupling_size_MHz": 2.32, "highest_NQR_line_MHz": 1.26}, "Fe": {"Vzz_1e21_V_per_m2": 16.7, "asymmetry": 0.33}, "C": {"Vzz_1e21_V_per_m2": 3.06, "asymmetry": 0.05}, "P": {"Vzz_1e21_V_per_m2": -0.74, "asymmetry": 0.72}, "O1": {"Vzz_1e21_V_per_m2": 8.85, "asymmetry": 0.11, "isotope": "17O", "quadrupole_coupling_size_MHz": 5.48, "highest_NQR_line_MHz": 1.64}, "O2": {"Vzz_1e21_V_per_m2": 11.7, "asymmetry": 0.79, "isotope": "17O", "quadrupole_coupling_size_MHz": 7.27, "highest_NQR_line_MHz": 1.99}, "O3": {"Vzz_1e21_V_per_m2": 8.37, "asymmetry": 0.26, "isotope": "17O", "quadrupole_coupling_size_MHz": 5.18, "highest_NQR_line_MHz": 1.53}, "O4": {"Vzz_1e21_V_per_m2": 11.9, "asymmetry": 0.94, "isotope": "17O", "quadrupole_coupling_size_MHz": 7.4, "highest_NQR_line_MHz": 1.98}, "O5": {"Vzz_1e21_V_per_m2": 11.7, "asymmetry": 0.78, "isotope": "17O", "quadrupole_coupling_size_MHz": 7.23, "highest_NQR_line_MHz": 1.98}, "O6": {"Vzz_1e21_V_per_m2": 8.67, "asymmetry": 0.18, "isotope": "17O", "quadrupole_coupling_size_MHz": 5.37, "highest_NQR_line_MHz": 1.6}}}, "structure": {"cell": {"a": 5.137, "b": 6.559, "c": 8.983, "beta": 89.43}, "sites": [["Na", "2e", 0.2337, 0.25, 0.4179], ["Na", "4f", 0.2499, 0.5007, 0.7626], ["Fe", "2e", 0.7803, 0.25, 0.853], ["C", "2e", 0.7266, 0.25, 0.5585], ["P", "2e", 0.3001, 0.25, 0.0874], ["O", "2e", 0.1659, 0.25, 0.9361], ["O", "2e", 0.5172, 0.25, 0.6388], ["O", "2e", 0.5987, 0.25, 0.0644], ["O", "2e", 0.7144, 0.25, 0.4159], ["O", "2e", 0.9499, 0.25, 0.6234], ["O", "4f", 0.222, 0.0621, 0.1825]], "relaxed_in": "r²SCAN+U (U = 2.5 eV on Fe)", "starting_structure": "a measured one from the Crystallography Open Database"}, "ground_state": {"method": "r²SCAN+U", "program": "dft", "energy_above_hull_meV_per_atom": 0, "magnetic_order": "antiferromagnetic"}, "notes_on_the_results": {"notes": ["Where the asymmetry is near 1, Vzz's sign and axis say little.", "The remaining notes are on the crystal's structure and ground state.", "The electrons with a U may settle in several states, and this is the lowest that a search found in this cell."]}, "run_times": {"this_property": ["r²SCAN+U single point with electric field gradients (52 atoms, 72 k-points, spin-polarised): 63 s on 16 vCPUs (AMD EPYC)."]}}